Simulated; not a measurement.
{"formula": "YRh2Bi2", "space_group": "Pmmn", "property": "electric field gradients and quadrupole couplings", "method": {"name": "r²SCAN", "program": "dft", "known_error": "In our tests on 74 crystals, 83 quadrupole couplings of various elements lay typically 10% from the measured ones, and within 25% four times in five, though small ones can be far off."}, "notes": ["The gradients are for atoms at rest. Vzz is the tensor's principal value of largest size. A coupling is the size of eQVzz/h, for the isotope's tabulated quadrupole moment Q (Stone, IAEA, INDC(NDS)-0833, 2021, and for Bi arXiv:2503.19488). A site's number counts its element's sites in the structure's order. The gradients are calculated with harder PAW data than usual, which can change the gradients at elements other than Bi by about a tenth.", "Spin–orbit coupling is left out, which can move the gradients at and beside Bi. In our tests it moved some heavy elements' by next to nothing, and Bi's in Bi₂Se₃ by over half."], "caution": "Some of these results are doubtful; see the notes after them.", "structure": {"origin_choice": 2, "cell": {"a": 4.624, "b": 4.81, "c": 10.099}, "sites": [["Y", "2a", 0.25, 0.25, 0.1753], ["Rh", "2b", 0.25, 0.75, 0.328], ["Rh", "2b", 0.25, 0.75, 0.993], ["Bi", "2a", 0.25, 0.25, 0.501], ["Bi", "2a", 0.25, 0.25, 0.8372]], "relaxed_in": "r²SCAN", "starting_structure": "a calculated one from the Alexandria database"}, "values": {"sites": {"Y": {"Vzz_1e21_V_per_m2": -4.28, "asymmetry": 0.71}, "Rh1": {"Vzz_1e21_V_per_m2": -0.93, "asymmetry": 0.03}, "Rh2": {"Vzz_1e21_V_per_m2": -3.1, "asymmetry": 0.72}, "Bi1": {"Vzz_1e21_V_per_m2": 27.0, "asymmetry": 0.92, "Vzz_axis": "along b", "isotope": "209Bi", "quadrupole_coupling_size_MHz": 275, "highest_NQR_line_MHz": 42.5}, "Bi2": {"Vzz_1e21_V_per_m2": 28.0, "asymmetry": 0.96, "Vzz_axis": "along c", "isotope": "209Bi", "quadrupole_coupling_size_MHz": 286, "highest_NQR_line_MHz": 43.9}}}, "ground_state": {"method": "r²SCAN", "program": "dft", "energy_above_hull_meV_per_atom": 66, "magnetic_order": "none"}, "notes_on_the_results": {"notes": ["By Löwdin's projections, Bi1's p orbital along the axis of Vzz holds 0.98 electrons, and the two across it 1.08 each on average; Bi2's p orbital along the axis of Vzz holds 1.02 electrons, and the two across it 1.17 each on average. These counts move charge from anions to cations, so they compare only between sites with like neighbours, and to about 0.03 electron. In our tests an imbalance of under 0.2 electron followed the gradient poorly.", "At Y, Rh1 and Rh2, a coarser mesh of k-points may change the gradient by up to a quarter, or by 0.04 × 10²¹ V/m² where it is small.", "Where the asymmetry is near 1, Vzz's sign and axis say little."]}, "run_times": {"this_property": ["r²SCAN single point with electric field gradients, 2 runs (10 atoms, 800 eV cutoff): 41 s (880 k-points) and 62 s (1,716 k-points) on 16 vCPUs (AMD EPYC).", "r²SCAN single point (10 atoms, 432 k-points): 38 s on 4 vCPUs (AMD EPYC).", "Together these used 30 vCPU-minutes."]}}